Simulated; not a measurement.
{"formula": "RhIrBi6", "space_group": "C2/m", "property": "orbital make-up of the electronic states", "method": {"name": "r²SCAN+rVV10, with Löwdin's projections of the states", "program": "our DFT code", "known_error": "In our tests on 61 crystals, our DFT code and VASP agreed within 0.05 eV on a centre and 1 point on a share nine times in ten, but another choice of orbitals often changes a share by 10 to 60% of itself, and typically moves a centre by 0.1 eV, or by 0.3 for an early metal's d and 0.7 for a metal's p."}, "notes": ["Our DFT code projects the states on free atoms' orbitals, made orthogonal by Löwdin's method, and our own script averages over energy, so counts and shares are approximate.", "A shell's centre is the mean energy of the middle 80% of its filled states, over all its element's atoms, and its marks are the means around their 10% and 90% points. Its count includes its share of the bonds, so a formally empty shell has one too.", "Energies are from the Fermi level, and states are counted down to −12 eV, or −17 for Bi 6s and Bi 6p. A shell may have gaps between its marks, so its centre is a mean and needn't be a level. Weight in a distant band can pull a mark far out, and the centre too.", "Densities of states are of both spins, and are converged to about 5%, except beside narrow peaks and in dips. Those at the Fermi level are averaged over about 0.1 eV, so beside a steep edge they take in its tail.", "The rest of the states lies in shells that aren't named, such as most elements' outer s, or in no orbital, as between the atoms. Most metals' empty p shells aren't projected on, so their neighbours' counts and shares take in part of that weight.", "These states are calculated without spin–orbit coupling, which would split Bi 6p and Ir 5d."], "structure": {"cell": {"a": 13.665, "b": 9.667, "c": 9.67, "beta": 134.97}, "sites": [["Rh", "4e", 0.25, 0.25, 0], ["Ir", "4f", 0.25, 0.25, 0.5], ["Bi", "4i", 0.1559, 0, 0.4924], ["Bi", "4i", 0.1577, 0, 0.8218], ["Bi", "8j", 0.0005, 0.3361, 0.8436], ["Bi", "8j", 0.164, 0.3431, 0.6647]], "relaxed_in": "r²SCAN+rVV10", "starting_structure": "a calculated one from the Alexandria database"}, "values": {"filled_shells": {"Rh 4d": {"electrons_per_atom": 8.4, "centre_eV": -2.46, "lower_mark_eV": -4.1, "upper_mark_eV": -1.2}, "Ir 5d": {"electrons_per_atom": 8.2, "centre_eV": -2.59, "lower_mark_eV": -4.3, "upper_mark_eV": -1.1}, "Bi 6s": {"electrons_per_atom": 1.8, "centre_eV": -10.81, "lower_mark_eV": -12.4, "upper_mark_eV": -7.2}, "Bi 6p": {"electrons_per_atom": 3.1, "centre_eV": -2.7, "lower_mark_eV": -6.2, "upper_mark_eV": -0.6}}, "states_at_the_fermi_level_per_eV_per_atom": 0.047, "mean_states_per_eV_per_atom_in_ranges_from_the_fermi_level": {"−1.5 to 0 eV": 0.78, "−0.3 to 0 eV": 0.35, "0 to 0.3 eV": 0.025, "0 to 1.5 eV": 0.35}, "shares_at_the_fermi_level_percent": {"Bi 6p": 81, "Ir 5d": 6, "Rh 4d": 5, "Bi 6s": 3, "the rest": 5}, "states_at_the_fermi_level_per_eV_per_atom_of_its_element": {"Rh 4d": 0.02, "Ir 5d": 0.024, "Bi 6s": 0.002, "Bi 6p": 0.051}}, "ground_state": {"method": "r²SCAN+rVV10", "program": "our DFT code", "energy_above_hull_meV_per_atom": 0, "magnetic_order": "none"}, "notes_on_the_results": {"notes": ["Within 1.5 eV of the Fermi level the density of states, per eV and atom and averaged over about 0.1 eV, is highest (1.11) at −1.25 eV. Within 1.5 eV of the Fermi level it is lowest (0.023) at +0.15 eV.", "The remaining notes are on the crystal's structure and ground state.", "Spin–orbit coupling takes the ground state's density of states at the Fermi level from 0.05 to 0.09 per eV per atom."]}, "run_times": {"this_property": ["Our DFT code, r²SCAN+rVV10 single point with density of states (16 atoms, 5×5×5 k-mesh, 10×10×10 k-mesh for the density of states): 2.9 min on 16 vCPUs (Intel Xeon)."]}}